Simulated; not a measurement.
{"material": "amorphous Y₀.₇Si₀.₃O₁N₀.₄₃ on InGaAs₂", "family": "amorphous insulators on silicon, germanium and other cubic channels", "design": {"channel": "InGaAs2", "host": "Y", "guest": "Si", "share": 0.3, "nitrogen": 0.3}, "what": "one cell of amorphous Y₀.₇Si₀.₃O₁N₀.₄₃", "formula": "Y31N19O44Si13", "method": "Quenched from the melt with the learned potential PET-MAD, which also gave the vibrations, and relaxed with its cell in r²SCAN (our DFT code). The gap with vibrations is from one snapshot, so its difference from the gap at rest is noisy. A gap is at Γ. It passes over one filled level for every 20 anions, and up to as many empty ones that are spread over fewer than ten atoms. The optical permittivity is from r²SCAN in VASP.", "check_against_measurements": {"summary": "This method failed its check, against internal photoemission from one group on 12 channels and photoemission from seven groups on silicon. Between channels, a change in the insulator's conduction edge over the channel's valence edge was 0.68 eV off (root mean square), where 0.5 was allowed and predicting no change gives 0.70. A change of insulator was 0.69 eV off for electrons, against 0.64, and 0.87 for holes, against 0.92. Without silica, both were about twice as far off as predicting no change. Against internal photoemission, the conduction edges of insulators other than silica lay 0.5 eV too low on silicon, on average, and 0.5 eV too high on germanium. Barriers for holes were 0.7 eV too high on average, and Al₂O₃'s and HfO₂'s on silicon 0.9 to 2.3 eV too high. Nine of the alloy channels weren't compared, SiGe among them. The channel's gap, which the barrier for electrons subtracts, is unchecked, as are the density, the permittivity and the bonds.", "properties": {}}, "caveats": ["By our own rule, a cell is partly crystallised if its cations' strongest Bragg peak is over half a perfect crystal's. Glassy ones have 0.15 to 0.4 of it, and some lie between.", "The hybrid's gaps of these glasses can miss those of real films by about 2 eV either way. Silica's is 9.9 eV against a measured 8.9 (Afanas'ev and Stesmans, 2000)."], "quench_ps": 13.8, "partly_crystallised": false, "density_g_cm3": 4.37, "optical_permittivity_zz": 3.897, "gap_ev": {"r2scan": 3.154, "hse06": 3.982, "dielectric_dependent_pbe0": 4.765, "dielectric_dependent_pbe0_with_vibrations": 4.111}, "cations": {"Si": {"anions_around": 4.0, "median_bond_angstrom": 1.672}, "Y": {"anions_around": 6.226, "median_bond_angstrom": 2.335}}, "largest_force_left_ev_angstrom": 0.044, "structure_from_learned_potential": {"lattice_angstrom": [[11.583, 0.0, 0.0], [0.0, 11.583, 0.0], [0.0, 0.0, 11.583]], "sites_fractional": [["Y", 0.1723, 0.0915, 0.1232], ["Si", 0.8395, 0.4757, 0.9053], ["Y", 0.8411, 0.7016, 0.4039], ["O", 0.4957, 0.2583, 0.0367], ["Si", 0.7638, 0.7466, 0.1549], ["O", 0.9716, 0.8895, 0.8134], ["Si", 0.0706, 0.9637, 0.7383], ["Y", 0.5417, 0.5563, 0.1983], ["O", 0.2833, 0.2483, 0.1941], ["N", 0.0426, 0.919, 0.6], ["O", 0.7659, 0.4442, 0.6275], ["Y", 0.3248, 0.3369, 0.0208], ["Y", 0.708, 0.4337, 0.433], ["O", 0.4795, 0.1227, 0.2405], ["O", 0.5812, 0.5285, 0.7945], ["N", 0.0814, 0.3715, 0.4861], ["O", 0.3784, 0.3118, 0.8202], ["N", 0.9874, 0.0462, 0.1411], ["Si", 0.5003, 0.2337, 0.4857], ["Y", 0.2532, 0.3982, 0.4236], ["Si", 0.9804, 0.9502, 0.4651], ["Si", 0.6154, 0.8738, 0.767], ["O", 0.1267, 0.6167, 0.6479], ["O", 0.6422, 0.6962, 0.1091], ["Y", 0.8188, 0.0505, 0.0486], ["N", 0.2363, 0.5088, 0.9552], ["O", 0.1793, 0.9013, 0.1442], ["Si", 0.3448, 0.5937, 0.0082], ["Y", 0.2165, 0.8235, 0.9834], ["O", 0.1615, 0.2291, 0.9678], ["N", 0.0667, 0.1099, 0.7566], ["Y", 0.6018, 0.9539, 0.2576], ["N", 0.3649, 0.2327, 0.4195], ["N", 0.8975, 0.5179, 0.4159], ["O", 0.5321, 0.0985, 0.5249], ["O", 0.7428, 0.0902, 0.2997], ["Y", 0.3694, 0.8162, 0.734], ["O", 0.2981, 0.8641, 0.5697], ["Y", 0.5764, 0.3612, 0.8935], ["Y", 0.8496, 0.8709, 0.6625], ["O", 0.984, 0.3574, 0.2587], ["O", 0.8632, 0.6509, 0.1841], ["O", 0.826, 0.8404, 0.0655], ["N", 0.4647, 0.5096, 0.0244], ["Y", 0.9845, 0.2498, 0.8915], ["Y", 0.0161, 0.2095, 0.5714], ["O", 0.6464, 0.0525, 0.095], ["O", 0.9522, 0.3421, 0.7109], ["N", 0.6111, 0.2746, 0.4089], ["O", 0.7383, 0.814, 0.2749], ["Y", 0.2672, 0.5373, 0.7437], ["Y", 0.3395, 0.8636, 0.2397], ["O", 0.5045, 0.9154, 0.8443], ["O", 0.3725, 0.6518, 0.6465], ["N", 0.3121, 0.6716, 0.1345], ["O", 0.5526, 0.8139, 0.6518], ["O", 0.0232, 0.0779, 0.4226], ["N", 0.6695, 0.4343, 0.2379], ["O", 0.1902, 0.5113, 0.2614], ["Y", 0.6321, 0.2386, 0.2067], ["Y", 0.3699, 0.0143, 0.486], ["O", 0.8404, 0.9656, 0.4991], ["O", 0.3999, 0.5576, 0.3362], ["Y", 0.1425, 0.7623, 0.5194], ["Y", 0.0042, 0.8528, 0.1818], ["Y", 0.9603, 0.5306, 0.6139], ["N", 0.7083, 0.7738, 0.8174], ["O", 0.2975, 0.0301, 0.9858], ["O", 0.8682, 0.5744, 0.8092], ["O", 0.8101, 0.2428, 0.1214], ["O", 0.2554, 0.7185, 0.3609], ["O", 0.2841, 0.3895, 0.6274], ["Si", 0.9624, 0.387, 0.3989], ["Y", 0.9033, 0.7435, 0.9086], ["Y", 0.4641, 0.7163, 0.4814], ["Y", 0.9162, 0.1716, 0.2757], ["O", 0.6321, 0.6174, 0.4774], ["N", 0.9535, 0.4339, 0.984], ["O", 0.4716, 0.9031, 0.122], ["Y", 0.8376, 0.4412, 0.1568], ["N", 0.4682, 0.8781, 0.3827], ["N", 0.7677, 0.1988, 0.6696], ["O", 0.2789, 0.0493, 0.3015], ["O", 0.49, 0.3072, 0.6101], ["N", 0.8581, 0.6982, 0.5947], ["Y", 0.5851, 0.6521, 0.9294], ["Si", 0.3567, 0.1694, 0.2865], ["Si", 0.3691, 0.2886, 0.6788], ["Y", 0.4933, 0.0498, 0.9993], ["N", 0.0579, 0.7277, 0.0192], ["O", 0.3223, 0.1572, 0.6616], ["O", 0.3642, 0.6991, 0.9044], ["O", 0.8332, 0.1163, 0.8751], ["N", 0.0042, 0.8306, 0.3822], ["O", 0.1986, 0.9159, 0.7947], ["Si", 0.809, 0.3328, 0.6992], ["Si", 0.7221, 0.1226, 0.7853], ["N", 0.8687, 0.2763, 0.4468], ["O", 0.7296, 0.5121, 0.9867], ["Si", 0.2846, 0.6136, 0.2694], ["Y", 0.6899, 0.6247, 0.6667], ["Y", 0.2418, 0.118, 0.8291], ["Y", 0.0924, 0.5474, 0.0738], ["O", 0.7774, 0.3594, 0.8385], ["Y", 0.7265, 0.1336, 0.4846], ["O", 0.6079, 0.1657, 0.8519], ["O", 0.6952, 0.9892, 0.7316]]}, "structure_after_r2scan": {"lattice_angstrom": [[12.061, 0.146, -0.284], [0.146, 11.264, 0.015], [-0.284, 0.015, 11.453]], "sites_fractional": [["Y", 0.1677, 0.102, 0.1165], ["Si", 0.8501, 0.477, 0.9077], ["Y", 0.8558, 0.7143, 0.406], ["O", 0.5112, 0.2676, 0.0323], ["Si", 0.7617, 0.7549, 0.1685], ["O", 0.9994, 0.8614, 0.8307], ["Si", 0.0764, 0.9498, 0.7477], ["Y", 0.54, 0.5684, 0.2022], ["O", 0.2816, 0.2641, 0.1941], ["N", 0.0495, 0.9003, 0.6104], ["O", 0.7656, 0.4499, 0.6285], ["Y", 0.3358, 0.3196, 0.0148], ["Y", 0.7103, 0.4394, 0.4314], ["O", 0.479, 0.133, 0.2346], ["O", 0.5876, 0.5366, 0.7944], ["N", 0.0778, 0.3618, 0.4941], ["O", 0.3802, 0.3251, 0.8108], ["N", 0.9897, 0.0519, 0.1378], ["Si", 0.5052, 0.2326, 0.4829], ["Y", 0.2366, 0.3843, 0.417], ["Si", 0.9894, 0.9443, 0.4759], ["Si", 0.6168, 0.8716, 0.7589], ["O", 0.122, 0.6134, 0.6528], ["O", 0.6423, 0.7097, 0.118], ["Y", 0.8095, 0.0522, 0.0592], ["N", 0.2419, 0.5003, 0.9565], ["O", 0.18, 0.9057, 0.1053], ["Si", 0.3481, 0.5904, 0.0029], ["Y", 0.1782, 0.784, 0.9637], ["O", 0.1444, 0.2346, 0.9634], ["N", 0.0564, 0.0987, 0.7625], ["Y", 0.5921, 0.9554, 0.2582], ["N", 0.3715, 0.2308, 0.4173], ["N", 0.8969, 0.5203, 0.425], ["O", 0.5389, 0.0905, 0.5128], ["O", 0.7443, 0.0904, 0.301], ["Y", 0.3716, 0.819, 0.7367], ["O", 0.2987, 0.8793, 0.571], ["Y", 0.5667, 0.361, 0.8771], ["Y", 0.8573, 0.8718, 0.6772], ["O", 0.9815, 0.3581, 0.2659], ["O", 0.8531, 0.6532, 0.2064], ["O", 0.8272, 0.8427, 0.079], ["N", 0.475, 0.5215, 0.0171], ["Y", 0.9729, 0.2313, 0.9006], ["Y", 0.0072, 0.2041, 0.5793], ["O", 0.644, 0.052, 0.0988], ["O", 0.9419, 0.3361, 0.7211], ["N", 0.6103, 0.2807, 0.4116], ["O", 0.7365, 0.8263, 0.2874], ["Y", 0.2668, 0.5345, 0.7426], ["Y", 0.34, 0.8642, 0.2152], ["O", 0.5147, 0.9097, 0.8423], ["O", 0.3462, 0.659, 0.6324], ["N", 0.3131, 0.6691, 0.1284], ["O", 0.5467, 0.8011, 0.6521], ["O", 0.029, 0.074, 0.4313], ["N", 0.6715, 0.4429, 0.2326], ["O", 0.1926, 0.5108, 0.2618], ["Y", 0.6329, 0.2444, 0.2045], ["Y", 0.377, 0.0118, 0.4744], ["O", 0.8565, 0.969, 0.5098], ["O", 0.4003, 0.5565, 0.3317], ["Y", 0.1626, 0.7556, 0.5237], ["Y", 0.0156, 0.8524, 0.1826], ["Y", 0.9559, 0.5355, 0.6245], ["N", 0.716, 0.778, 0.8163], ["O", 0.3237, 0.109, 0.9891], ["O", 0.8901, 0.5689, 0.8096], ["O", 0.8039, 0.2438, 0.1262], ["O", 0.255, 0.7226, 0.3519], ["O", 0.2921, 0.3936, 0.61], ["Si", 0.9591, 0.3861, 0.4075], ["Y", 0.8918, 0.7306, 0.9262], ["Y", 0.4531, 0.707, 0.477], ["Y", 0.9131, 0.1689, 0.2817], ["O", 0.6134, 0.608, 0.4776], ["N", 0.95, 0.4155, 0.9945], ["O", 0.4698, 0.9084, 0.1114], ["Y", 0.8365, 0.4507, 0.1623], ["N", 0.4614, 0.8698, 0.37], ["N", 0.7578, 0.2036, 0.6735], ["O", 0.2842, 0.0533, 0.2847], ["O", 0.4914, 0.2951, 0.6152], ["N", 0.8462, 0.7039, 0.5987], ["Y", 0.5987, 0.6607, 0.9331], ["Si", 0.3603, 0.1755, 0.2791], ["Si", 0.3704, 0.288, 0.6702], ["Y", 0.5004, 0.0563, 0.9891], ["N", 0.0428, 0.6984, 0.0426], ["O", 0.3178, 0.157, 0.6621], ["O", 0.3423, 0.6941, 0.8899], ["O", 0.8216, 0.0918, 0.8746], ["N", 0.0122, 0.8279, 0.3843], ["O", 0.2073, 0.9174, 0.8054], ["Si", 0.8044, 0.3362, 0.7064], ["Si", 0.7153, 0.1172, 0.7806], ["N", 0.8672, 0.2747, 0.4489], ["O", 0.7652, 0.5595, 0.984], ["Si", 0.2861, 0.6127, 0.2639], ["Y", 0.6853, 0.6296, 0.6602], ["Y", 0.2319, 0.1249, 0.8238], ["Y", 0.0985, 0.5105, 0.0765], ["O", 0.7714, 0.3691, 0.8451], ["Y", 0.7277, 0.1315, 0.4855], ["O", 0.6074, 0.1617, 0.8473], ["O", 0.6859, 0.9881, 0.7117]]}, "run_times": ["r²SCAN and HSE06 on the channel's crystal in our DFT code (8 atoms): 279 s on 16 vCPUs (AMD EPYC).", "melt, quench and vibrations of the glass with PET-MAD, 6 runs (107 atoms): 1,615 to 1,729 s each on 4 vCPUs (Intel Xeon).", "r²SCAN relaxation of the glass in our DFT code, 6 runs (107 atoms): 178 to 528 s each on 16 vCPUs (AMD EPYC, Intel Xeon).", "levels of the glass in our DFT code, once with HSE06 and twice with dielectric-dependent PBE0, 6 runs (107 atoms): 208 to 391 s each on 16 vCPUs (AMD EPYC, Intel Xeon).", "melt and quench of the insulator on the channel with PET-MAD, 10 runs (245 atoms): 711 to 1,423 s each on 16 vCPUs (Intel Xeon).", "r²SCAN relaxation of the stack in our DFT code, 10 runs (245 atoms): 233 to 902 s each on 16 vCPUs (AMD EPYC, Intel Xeon)."]}